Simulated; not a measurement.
{"formula": "RhCu2", "space_group": "Cm", "property": "magnetic ground state among collinear orders", "method": {"name": "r²SCAN", "program": "dft", "known_error": "On metals with no moment on V to Ni or in an f shell in our tests, it told rightly whether a magnet has a net moment or is an antiferromagnet in 4 of 7, gave moments to 7 of 18 that have no magnetic order, and made weak magnets' moments several times too large. Its competing phases and elements may have used any of our builds. Put on one zero, their energies agreed within 0.13 meV per atom in nine of ten, but about one magnetic run in fifty ended in another state."}, "notes": ["The moments are spins alone, and a site's is that within a sphere whose radius is about 0.4 of its atom's shortest bond.", "A label such as Rh1 counts that element's sites, in the structure's order."], "caution": "Some of these results are doubtful; see the notes after them.", "values": {"magnetic_order": "antiferromagnetic", "kind_of_order_is_decided_in_this_method": true, "net_moment_μB_per_formula_unit": 0.0, "site_moments_μB": {"Rh1": [0.22, -0.22], "Rh2": [0.23, -0.23]}, "list_of_orders": [{"order": "the ground state's order (spins opposed in all of the Rh1–Rh2 pairs at 2.60 Å and none at 4.46 Å)", "energy_meV_per_magnetic_atom": -0.3}, {"order": "spins opposed in all of the Rh1–Rh2 pairs at 2.60 Å and all at 4.46 Å", "energy_meV_per_magnetic_atom": 0}, {"order": "no moments", "energy_meV_per_magnetic_atom": 3.4}]}, "structure": {"cell": {"a": 9.587, "b": 2.62, "c": 6.172, "beta": 105.83}, "sites": [["Rh", "2a", 0, 0, 0], ["Rh", "2a", 0.3366, 0, 0.6617], ["Cu", "2a", 0.0583, 0, 0.5959], ["Cu", "2a", 0.3858, 0, 0.272], ["Cu", "2a", 0.6682, 0, 0.3288], ["Cu", "2a", 0.7181, 0, 0.9371]], "relaxed_in": "r²SCAN", "starting_structure": "a calculated one from the Alexandria database"}, "ground_state": {"method": "r²SCAN", "program": "dft", "energy_above_hull_meV_per_atom": 46}, "notes_on_the_results": {"notes": ["By their coarse meshes of k-points, the list's energies can be several meV off.", "Another structure of this formula, one from Alexandria in space group P-3m1, lies 11 meV per atom below the crystal.", "Spins are opposed in all of the Rh1–Rh2 pairs at 2.60 Å and in none of the Rh1–Rh1 pairs at 2.62 Å. The spins form (001) layers 2.0 to 3.9 Å apart, two up and two down. DFT often gives a metal weak moments that the real one lacks, so this one's may not be real.", "This is the lowest state found from 12 collinear starts. The list's distances and energies, per Rh, are from rougher runs with fewer k-points, on the structure relaxed from parallel spins. With the full k-points, and relaxed only where that promised a gain, this state lies 0.3 meV per Rh below the state that parallel spins led to. Relaxing this order promised next to no gain, so its structure is the one to which the parallel start relaxed. Some spins of a parallel start turned over by themselves, so there is no relaxed parallel state to compare with."]}}